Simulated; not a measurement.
{"formula": "AgPtF6", "space_group": "C2/c", "property": "band gap and magnetic moments under pressure", "method": {"name": "r²SCAN, from cells of slightly less and more volume with the shape and atoms relaxed, at 0 K", "program": "dft", "known_error": "In our tests of r²SCAN on nine mostly stiff crystals without moments, the gap's dE/d ln V was on average 1.0 eV from the measured one and its dE/dP 7 meV per GPa, though a soft crystal's error per GPa can be many times that, and those tests say nothing of a magnet's slopes."}, "notes": ["The slopes leave out spin–orbit coupling, which can change them.", "The remaining notes are on the crystal's structure and ground state.", "r²SCAN can choose the wrong magnetic order, or give one to a crystal that really has none."], "caution": "Some of these results are doubtful; see the notes after them.", "structure": {"cell": {"a": 4.937, "b": 8.84, "c": 9.95, "beta": 95.88}, "sites": [["Ag", "4e", 0, 0.3196, 0.25], ["Pt", "4a", 0, 0, 0], ["F", "8f", 0.1266, 0.1581, 0.8881], ["F", "8f", 0.1639, 0.1459, 0.3872], ["F", "8f", 0.1661, 0.4964, 0.88]], "relaxed_in": "r²SCAN", "starting_structure": "a calculated one from the Alexandria database"}, "values": {"gap_slope_with_pressure_meV_per_GPa": 5.6, "gap_slope_with_log_volume_eV": -0.22, "least_direct_gap_slope_with_log_volume_eV": -0.27, "log_moment_slope_with_log_volume": -0.15, "hydrostatic_bulk_modulus_GPa": 39.6}, "ground_state": {"method": "r²SCAN", "program": "dft", "energy_above_hull_meV_per_atom": 8, "band_gap_eV": 0.2, "band_gap_with_spin_orbit_eV": 0.2, "magnetic_order": "antiferromagnetic", "kind_of_order_is_decided_in_this_method": false}, "notes_on_the_results": {"notes": ["With 1% less and more volume (steps of 0.01 in ln V), and the shape and atoms relaxed, in the same magnetic order, the pressure changes by +0.41 and −0.38 GPa, which is a bulk modulus of 39.6 GPa. Each 1% of volume changes a by 0.34%, b by 0.50% and c by 0.17%, and the angles too.", "The r²SCAN gap changes by +2 meV when squeezed and by −2 meV when stretched, so dE/d ln V is −0.22 eV and dE/dP is 5.6 meV per GPa.", "The least direct gap changes by +2 meV when squeezed and by −3 meV when stretched, so its dE/d ln V is −0.27 eV and its dE/dP is 6.9 meV per GPa.", "The integral of the spin density's size, which is 0.13 μB per atom, changes by +0.14% when squeezed and by −0.16% when stretched, so d ln m/d ln V is −0.15.", "A slope of under 1 eV in the volume is within the method's error, so even its sign is unsure.", "The remaining notes are on the crystal's structure and ground state.", "The crystal's relaxation began in space group P-31c with 16 atoms in the primitive cell, and didn't keep that symmetry.", "The crystal lies 8 meV per atom above another structure of this formula, one built by analogy with a form of CuPtF₆, in space group P-1.", "The magnetic order is undecided, since the states that were compared may fill their orbitals differently.", "Against the structure on which the magnetic orders were first compared, the lowest one's relaxation strains the crystal by up to 6.1% and shifts atoms by up to 0.16 Å.", "The ground state's band edges weren't searched for again with spin–orbit coupling, so its gap with that may be too wide.", "Without a U, the gap in r²SCAN of a compound with moments on an open d shell can be several times too narrow."]}, "run_times": {"this_property": ["r²SCAN relaxation in a fixed cell, 9 runs (32 atoms, 90 k-points, spin-polarised): from 31 s (2 steps) to 2.4 min (5 steps) on 16 vCPUs (Intel Xeon), summing to 9.9 min.", "r²SCAN single point with band energies, 3 runs (32 atoms, 90 k-points, bands at 86 k-points, spin-polarised): 42 to 73 s each on 16 vCPUs, summing to 3.1 min.", "Together these used 3.5 vCPU-hours."]}}